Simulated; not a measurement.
{"material": "P6₃/mmc Sm(0001) on Pm-3m CoAl(110)", "family": "joints between two conductors", "design": {"substrate": "CoAl", "film": "Sm", "fit": 1}, "method": "One abrupt interface between two stoichiometric slabs in vacuum, at 0 K, with the film strained to the substrate. Indices are on the axes of each space group's standard setting. Each crystal was relaxed beforehand in r²SCAN+rVV10 in VASP. The learned potential PET-MAD ranked its faces and endings, and with D3 chose the arrangement, and but for magnetic metals and some other magnets set the film's thinning and inner displacements and each slab's far face, which DFT holds as they are. r²SCAN+rVV10 in our DFT code (PAW, 480 eV, dipole correction) relaxed up to 6 Å on each side of the interface, and the same atoms of each slab alone, for up to three pairs of endings. The values are those of the pair with the highest work of separation less the cost of its two cuts, which is the potential's less what the bare slabs gain in DFT.", "check_against_measurements": {"summary": "The works were compared with published values for 30 pairs. The 6 pairs of solid elements, whose values rest on estimated surface energies, were 0.27 J/m² off (root mean square), but the 24 of a metal on a carbide, nitride or boride, mostly measured as liquid drops and then raised by 28% (the median by which the solid metals' calculated surface energies exceed their liquids' measured surface tensions), were 1.3 J/m² too high on average, and their differences hardly beat predicting none (1.15 against 1.26 J/m²). The work functions of 41 faces, nearly all of elements, were 0.31 eV off, and 0.11 eV too low on average. Works between other compounds, and the distance, are unchecked. About a fifth of the library was added after this comparison: most of its magnets, ordered alloys and semimetals, every crystal of over 24 atoms, and those with Pr, Nd or a noble gas.", "properties": {"work of separation": {"bar": "missed, with an error in a change of 1.18 J/m², against a bar of 0.45 and 1.44 for predicting no change", "least_change_taken_as_resolved": "1.45 J/m²"}, "contact potential": {"bar": "missed, with an error in a change of 0.41 eV, against a bar of 0.30 and 0.82 for predicting no change", "least_change_taken_as_resolved": "0.45 eV"}}}, "known_limit": "Where our DFT code holds a lanthanide's 4f shell in the core, it uses pslibrary's PAW files with an added f projector. That projector was set by agreement with VASP, so a repeat in VASP isn't wholly independent.", "warnings": ["The 4f electrons of Sm are held in the core, as for a trivalent atom, by pslibrary's PAW files with an added f projector that was set by agreement with VASP.", "Nothing tests whether the two crystals would react, or whether this interface could be grown. Other faces, endings or oxygen contents can give very different values."], "substrate": {"formula": "CoAl", "space_group": "Pm-3m", "lattice_lengths_A": [2.817, 2.817, 2.817], "face": "(110)", "cells_in_the_ending": 1, "outer_planes_before_relaxing": "CoAl, CoAl at 2.0 Å", "bare_work_function_eV": 5.0}, "film": {"formula": "Sm", "space_group": "P6_3/mmc", "lattice_lengths_A": [3.631, 3.631, 11.685], "face": "(0001)", "cells_in_the_ending": 1, "outer_planes_before_relaxing": "Sm, Sm at 2.9 Å", "note": "The lattice lengths are the unstrained crystal's, and the bare levels the strained film's.", "bare_work_function_eV": 3.39}, "fit": "8 cells of Sm(0001) on 8 of CoAl(110), with [1-540] along [1-13], in 89.7 Å² and 128 atoms; the film is strained by +1.8% and −3.5% in the plane and +0.6% along its normal", "values": {"work_of_separation_J_per_m2": 3.18, "shortest_distance_across_A": 2.67, "contact_potential_eV": -1.61}, "standard_errors": {}, "definitions": {"work_of_separation_J_per_m2": "The energy to part the interface into two relaxed slabs, with the film still strained.", "shortest_distance_across_A": "The shortest distance between an atom of the substrate and one of the film.", "contact_potential_eV": "The film's work function less the substrate's, on the bare faces that join."}, "search": ["the learned potential PET-MAD, with D3's dispersion, relaxed 32 placings, and has a work of separation of 3.33 J/m² for this one", "CoAl ends, before relaxing and in one cell of its face, in CoAl, CoAl at 2.0 Å", "Sm ends, before relaxing and in one cell of its face, in Sm, Sm at 2.9 Å", "the potential has no spin, and was given Y in place of Sm"], "other_endings": [], "bonding": "shortest distance across 2.67 Å (Sm–Co, the film's atom first); contacts within 1.17 times their covalent radii and 0.7 Å of both atoms' shortest: Sm–Co 15.6 per nm² at 2.67–3.55 Å, Sm–Al 15.6 per nm² at 2.90–3.31 Å", "structure": {"cell_A": [[-8.45, -3.983, 0.0], [5.633, -7.966, 0.0], [0.0, 0.0, 34.56]], "symbols": "Co Al Co Al Co Al Co Al Co Al Co Al Co Al Co Al Co Al Co Al Co Al Co Al Co Al Co Al Co Al Co Al Co Al Co Al Co Al Co Al Co Al Co Al Co Al Co Al Co Al Co Al Co Al Co Al Co Al Co Al Co Al Co Al Co Al Co Al Co Al Co Al Co Al Co Al Co Al Co Al Co Al Co Al Co Al Co Al Co Al Co Al Co Al Co Al Sm Sm Sm Sm Sm Sm Sm Sm Sm Sm Sm Sm Sm Sm Sm Sm Sm Sm Sm Sm Sm Sm Sm Sm Sm Sm Sm Sm Sm Sm Sm Sm", "substrate_atoms": 96, "positions_from_the_learned_potential_A": [[0.0, -9.96, 6.85], [-4.22, -3.98, 6.69], [-5.63, -3.98, 8.79], [-4.22, -1.99, 8.74], [0.0, -9.96, 10.74], [-4.23, -3.98, 10.73], [-5.64, -3.98, 12.73], [1.41, -9.95, 12.71], [-0.01, -9.96, 14.66], [-4.22, -4.0, 14.69], [-5.59, -3.99, 16.69], [-4.23, -2.03, 16.58], [-2.82, -5.97, 6.85], [-1.41, -7.96, 6.69], [-2.82, -7.97, 8.79], [-1.41, -5.98, 8.74], [-2.82, -5.97, 10.74], [-1.41, -7.97, 10.73], [-2.81, -7.97, 12.73], [-1.41, -5.98, 12.72], [-2.8, -5.97, 14.69], [-1.39, -7.96, 14.77], [-2.87, -7.96, 16.69], [-1.4, -5.98, 16.75], [-2.82, -1.99, 6.85], [-1.41, -3.98, 6.69], [-2.82, -3.98, 8.79], [-1.41, -1.99, 8.74], [-2.82, -1.99, 10.74], [-1.41, -3.98, 10.73], [-2.81, -3.98, 12.72], [-1.4, -1.99, 12.71], [-2.81, -1.99, 14.64], [-1.38, -3.99, 14.74], [-2.81, -3.99, 16.65], [-1.46, -1.98, 16.65], [0.0, -5.97, 6.85], [1.41, -7.96, 6.69], [0.0, -7.97, 8.79], [1.41, -5.98, 8.74], [0.0, -5.97, 10.74], [1.41, -7.97, 10.73], [-0.0, -7.97, 12.73], [1.4, -5.98, 12.71], [-0.0, -5.98, 14.68], [1.41, -7.97, 14.76], [0.01, -7.98, 16.83], [1.47, -5.98, 16.63], [0.0, -1.99, 6.85], [1.41, -3.98, 6.69], [0.0, -3.98, 8.79], [1.41, -1.99, 8.74], [0.0, -1.99, 10.74], [1.41, -3.98, 10.73], [0.0, -3.98, 12.73], [-7.04, -5.97, 12.72], [0.0, -1.98, 14.69], [1.38, -3.98, 14.74], [0.0, -3.99, 16.84], [1.4, -1.99, 16.77], [-2.82, -9.96, 6.85], [-7.04, -3.98, 6.69], [0.0, -0.0, 8.79], [-1.41, -9.96, 8.74], [-2.82, -9.96, 10.74], [-7.04, -3.98, 10.73], [-8.45, -3.98, 12.73], [-1.41, -9.96, 12.71], [-2.8, -9.95, 14.66], [-7.06, -3.99, 14.76], [-2.82, -11.94, 16.83], [-1.41, -9.96, 16.7], [2.82, -5.97, 6.85], [4.23, -7.96, 6.69], [2.82, -7.97, 8.79], [4.22, -5.98, 8.74], [2.82, -5.97, 10.74], [4.22, -7.97, 10.73], [2.82, -7.97, 12.73], [-4.22, -9.96, 12.71], [2.81, -5.98, 14.64], [4.22, -7.96, 14.76], [2.82, -7.97, 16.83], [-4.22, -9.92, 16.58], [-5.63, -5.97, 6.85], [-4.22, -7.96, 6.69], [2.82, -3.98, 8.79], [-4.22, -5.98, 8.74], [-5.63, -5.97, 10.74], [-4.23, -7.97, 10.73], [2.81, -3.98, 12.72], [-4.23, -5.97, 12.72], [-5.65, -5.98, 14.7], [-4.23, -7.95, 14.69], [-5.63, -7.96, 16.65], [-4.22, -5.98, 16.7], [2.08, -7.23, 27.87], [1.66, -9.27, 25.07], [3.67, -8.82, 22.17], [1.56, -9.03, 19.26], [1.03, -3.74, 27.87], [0.6, -5.78, 25.07], [2.62, -5.34, 22.12], [0.48, -5.69, 19.31], [-0.03, -0.26, 27.87], [-0.45, -2.3, 25.07], [-6.88, -5.81, 22.11], [-0.47, -2.31, 19.33], [-3.9, -8.72, 27.87], [4.12, -6.78, 25.07], [-2.31, -10.28, 22.11], [4.15, -6.89, 19.27], [-4.96, -5.24, 27.87], [-5.38, -7.27, 25.07], [-3.38, -6.78, 22.08], [-5.43, -7.36, 19.22], [-0.38, -9.72, 27.87], [-6.44, -3.79, 25.07], [-4.43, -3.3, 22.14], [-6.49, -3.82, 19.18], [-1.44, -6.23, 27.87], [-1.86, -8.27, 25.07], [0.13, -7.79, 22.18], [-1.91, -8.14, 19.16], [-2.49, -2.75, 27.87], [-2.92, -4.78, 25.07], [-0.91, -4.32, 22.19], [-2.99, -4.6, 19.21]], "relaxed_positions_A": [[0.0, -9.96, 6.85], [-4.22, -3.98, 6.69], [-5.63, -3.98, 8.79], [-4.22, -1.99, 8.74], [0.0, -9.96, 10.74], [-4.23, -3.98, 10.73], [-5.64, -3.98, 12.74], [1.41, -9.96, 12.72], [-0.01, -9.96, 14.68], [-4.22, -3.99, 14.71], [-5.59, -4.0, 16.71], [-4.24, -2.03, 16.61], [-2.82, -5.97, 6.85], [-1.41, -7.96, 6.69], [-2.82, -7.97, 8.79], [-1.41, -5.98, 8.74], [-2.82, -5.97, 10.74], [-1.41, -7.97, 10.73], [-2.81, -7.97, 12.74], [-1.41, -5.97, 12.73], [-2.8, -5.97, 14.71], [-1.4, -7.96, 14.78], [-2.86, -7.96, 16.71], [-1.39, -5.98, 16.79], [-2.82, -1.99, 6.85], [-1.41, -3.98, 6.69], [-2.82, -3.98, 8.79], [-1.41, -1.99, 8.74], [-2.82, -1.99, 10.74], [-1.41, -3.98, 10.73], [-2.81, -3.98, 12.73], [-1.4, -1.99, 12.73], [-2.81, -1.98, 14.67], [-1.39, -3.99, 14.77], [-2.82, -3.97, 16.69], [-1.45, -1.97, 16.68], [0.0, -5.97, 6.85], [1.41, -7.96, 6.69], [0.0, -7.97, 8.79], [1.41, -5.98, 8.74], [0.0, -5.97, 10.74], [1.41, -7.97, 10.73], [-0.0, -7.97, 12.74], [1.4, -5.98, 12.72], [-0.0, -5.98, 14.71], [1.41, -7.97, 14.76], [0.0, -8.0, 16.8], [1.45, -5.99, 16.68], [0.0, -1.99, 6.85], [1.41, -3.98, 6.69], [0.0, -3.98, 8.79], [1.41, -1.99, 8.74], [0.0, -1.99, 10.74], [1.41, -3.98, 10.73], [-0.0, -3.98, 12.74], [-7.04, -5.98, 12.74], [0.0, -1.99, 14.71], [1.39, -3.98, 14.77], [-0.0, -3.98, 16.82], [1.39, -1.99, 16.79], [-2.82, -9.96, 6.85], [-7.04, -3.98, 6.69], [0.0, -0.0, 8.79], [-1.41, -9.96, 8.74], [-2.82, -9.96, 10.74], [-7.04, -3.98, 10.73], [-8.45, -3.98, 12.74], [-1.41, -9.96, 12.72], [-2.81, -9.96, 14.68], [-7.05, -3.99, 14.77], [-2.82, -11.93, 16.8], [-1.41, -9.96, 16.72], [2.82, -5.97, 6.85], [4.23, -7.96, 6.69], [2.82, -7.97, 8.79], [4.22, -5.98, 8.74], [2.82, -5.97, 10.74], [4.22, -7.97, 10.73], [2.82, -7.97, 12.73], [-4.23, -9.96, 12.72], [2.81, -5.98, 14.66], [4.22, -7.97, 14.76], [2.82, -7.97, 16.81], [-4.22, -9.92, 16.61], [-5.63, -5.97, 6.85], [-4.22, -7.96, 6.69], [2.82, -3.98, 8.79], [-4.22, -5.98, 8.74], [-5.63, -5.97, 10.74], [-4.23, -7.97, 10.73], [2.81, -3.98, 12.73], [-4.22, -5.98, 12.73], [-5.64, -5.98, 14.72], [-4.23, -7.96, 14.71], [-5.63, -7.98, 16.69], [-4.22, -5.98, 16.74], [2.05, -7.16, 27.98], [1.63, -9.19, 25.18], [3.66, -8.8, 22.3], [1.57, -9.05, 19.35], [0.99, -3.67, 27.98], [0.57, -5.71, 25.18], [2.62, -5.34, 22.26], [0.48, -5.72, 19.45], [-0.06, -0.19, 27.98], [-0.49, -2.22, 25.18], [-6.87, -5.8, 22.21], [-0.47, -2.31, 19.44], [-3.94, -8.65, 27.98], [4.09, -6.7, 25.18], [-2.31, -10.29, 22.22], [4.16, -6.88, 19.35], [-4.99, -5.16, 27.98], [-5.42, -7.2, 25.18], [-3.39, -6.77, 22.21], [-5.44, -7.36, 19.27], [-0.42, -9.65, 27.98], [-6.47, -3.72, 25.18], [-4.42, -3.3, 22.27], [-6.45, -3.82, 19.23], [-1.47, -6.16, 27.98], [-1.89, -8.2, 25.18], [0.12, -7.8, 22.31], [-1.91, -8.13, 19.23], [-2.53, -2.68, 27.98], [-2.95, -4.71, 25.18], [-0.91, -4.33, 22.33], [-2.94, -4.63, 19.28]], "largest_force_eV_per_A": 0.019}, "run_times": ["structure search with the learned potential PET-MAD and D3 (128 atoms): 141 s on 16 vCPUs (AMD EPYC).", "r²SCAN+rVV10 relaxation of a slab in our DFT code, 2 runs (96 to 128 atoms): 38 to 180 s each on 16 vCPUs (AMD EPYC).", "r²SCAN+rVV10 single point of a slab in our DFT code, 2 runs (96 to 128 atoms): 81 to 598 s each on 16 vCPUs (Intel Xeon).", "r²SCAN+rVV10 relaxation of a slab in our DFT code (32 atoms): 173 s on 16 vCPUs (Intel Xeon).", "r²SCAN+rVV10 single point of a slab in our DFT code (32 atoms): 177 s on 16 vCPUs (Intel Xeon)."]}